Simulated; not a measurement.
{"material": "amorphous SiO₂/largely crystalline HfO₂ with an oxide layer of 75% Tb and 25% Mg", "family": "dipole layers between amorphous silica and largely crystalline hafnia", "design": {"dopant": "Tb", "codopant": "Mg", "share": 25}, "added_cations_1e14_per_cm2": {"Mg": 1.81, "Tb": 5.44}, "method": "Learned potentials made this structure. NEP89 quenched the two films, and PET-MAD relaxed them, and then, with every mass set to 25 u, melted the middle of the stack at 5000 K, held it at 3200 K for 4.5 ps, cooled it to 1400 K in 9 ps and then to 100 K, and relaxed it. r²SCAN in our DFT code at 500 eV (PAW, Γ point, dipole correction) then relaxed it for up to 12 steps, towards 0.12 eV/Å. Atoms tagged 0 stayed where the potentials put them, and those tagged 2 moved as one body. The undoped stacks' and crystalline oxides' values were calculated beforehand in our DFT code, with the same PAW files. A threshold shift is the vacuum step of a blank, which is the same stack with a layer of HfO₂, less this stack's. The learned potential is poor for open 4f shells, so it melted Y in place of Tb, and only the DFT relaxation tells the two apart. There Tb is trivalent, with its 4f electrons held in the core, so their levels are left out of the gap.", "check_against_measurements": "This method missed its check: for six elements, differences between mean shifts were 0.32 V off, where 0.25 was allowed and predicting no change gives 0.44. That supports a large change's direction, and not its size. The other quantities are unchecked. No measured shift was compared for Tb.", "limits": "There is no silicon channel, gate metal or fixed charge, and the layer was put at the interface by hand. The potentials have no explicit long-range electrostatics. PET-MAD's energies favour large dipoles more than r²SCAN's do, so it probably exaggerates differences between layers. The slab's free faces can set its gap. The melt's height is fixed by an assumed volume for each oxide, which the added thickness mostly repeats.", "note": "This is one small glass. Its step scatters from glass to glass by 0.6 to 1.2 V, depending on the layer, so only the mean of many is a prediction. A state's shares are as our DFT code divides it among the atoms, and another division would give other shares.", "caution": "Some of these results are doubtful; see the notes after them.", "zero_of_the_shifts": "The blank only adds HfO₂ to HfO₂, which should shift nothing, yet its vacuum step lies 0.26 ± 0.05 V from that of the stack with no layer, for an unknown cause. So the zero of these shifts is unsure by about that much, and those from the blank were mostly more negative than the measured ones.", "threshold_shift_of_all_cells_V": {"mean": -0.389, "standard_error": 0.071, "cells": 128, "mean_from_the_stack_with_no_layer": -0.124}, "r2SCAN": {"vacuum_step_hafnia_less_silica_eV": -0.986, "slab_gap_eV": 4.295, "highest_filled_state_shares": {"O": 0.96, "Si": 0.0, "Hf": 0.02, "Tb": 0.01, "Mg": 0.0}, "lowest_empty_state_shares": {"O": 0.6, "Si": 0.05, "Hf": 0.08, "Tb": 0.25, "Mg": 0.02}, "threshold_shift_V": -0.508, "largest_force_left_eV_per_angstrom": 0.104, "dopants": {"Mg": {"effective_coordination_number": 4.24, "oxygen_bond_angstrom": 2.017, "share_of_its_oxygens_on_Si": 0.44, "share_of_its_oxygens_on_Hf": 0.67}, "Tb": {"effective_coordination_number": 4.84, "oxygen_bond_angstrom": 2.245, "share_of_its_oxygens_on_Si": 0.41, "share_of_its_oxygens_on_Hf": 0.5}}, "Si_O_Si_bridges": 42, "oxygens_on_one_Si": 12, "O_O_bonds": 0}, "HSE06_on_that_structure": {"vacuum_step_hafnia_less_silica_eV": -1.097, "slab_gap_eV": 5.278}, "structure_from_the_learned_potentials": {"cell_angstrom": [10.5, 10.5, 29.0], "elements": "O Si Si O O Si Si O O Si O O Si O O O O O Si O O O O O O O O O Si O O Si O O O Si Si O O O Si O O O Si O O Si O O Si Si Si O Si O O O O Si O O Si Si Si O Si Si O O O O Hf Hf O Hf Hf O O O Hf Hf O O O O O O O O O O Hf O O O Hf Hf Hf O O O O O O Hf O Hf O O O O O O O O O Hf Hf Hf O O O Hf O O O Hf O O Hf Hf Hf O O Hf O O Hf O O Hf O Hf O Tb Tb O O Mg Mg O Tb O O Tb Tb O O O O O Tb", "tags": "1000101111101001001100001010101011101111000010000101110001101010001001101211121122121222121222211212211122211212112222212111111212112122221111221111111111111111111", "positions_angstrom": [[10.313, 10.494, 10.087], [2.773, 7.508, 6.144], [5.548, 6.995, 6.948], [3.584, 1.217, 7.889], [4.173, 0.884, 10.725], [3.217, 6.475, 8.654], [9.056, 5.732, 10.265], [1.839, 1.521, 10.018], [5.458, 9.027, 10.31], [1.922, 6.137, 13.429], [8.474, 2.461, 9.173], [2.497, 7.604, 7.743], [4.682, 0.894, 12.303], [8.548, 8.969, 5.986], [0.393, 4.509, 6.722], [2.04, 9.683, 11.305], [6.854, 7.806, 7.46], [10.115, 5.268, 9.085], [3.38, 1.588, 9.508], [0.306, 5.926, 13.81], [9.142, 8.653, 8.556], [6.147, 5.694, 6.186], [2.276, 0.732, 5.756], [8.913, 0.657, 7.523], [8.42, 4.397, 10.991], [10.33, 0.14, 5.378], [7.559, 8.609, 11.698], [8.212, 4.478, 7.43], [1.061, 0.478, 10.999], [4.796, 1.503, 5.606], [7.785, 6.379, 9.511], [2.027, 4.667, 6.676], [3.084, 7.064, 10.192], [0.465, 1.038, 12.399], [6.354, 2.832, 10.428], [0.05, 9.358, 8.976], [5.34, 3.809, 9.631], [3.828, 0.063, 13.357], [8.231, 7.394, 14.956], [8.98, 1.488, 14.288], [6.69, 4.342, 6.887], [7.545, 0.778, 5.262], [4.416, 7.71, 5.992], [2.776, 3.269, 6.266], [6.688, 9.815, 10.998], [5.593, 3.934, 8.029], [2.401, 5.958, 5.708], [9.656, 5.201, 7.538], [9.346, 6.672, 6.927], [6.202, 0.348, 12.171], [8.824, 0.057, 5.991], [9.642, 1.94, 12.921], [1.952, 8.066, 10.911], [0.816, 8.142, 9.769], [1.202, 10.078, 6.084], [2.55, 5.073, 8.164], [4.798, 6.534, 8.308], [9.684, 6.602, 11.422], [3.838, 3.147, 9.771], [6.364, 1.635, 6.019], [5.116, 5.055, 10.636], [6.475, 1.238, 7.602], [7.983, 2.913, 10.645], [3.366, 1.736, 6.373], [7.773, 1.135, 8.585], [0.888, 9.844, 7.674], [10.322, 4.427, 14.273], [8.456, 7.984, 7.252], [6.737, 3.186, 5.774], [10.146, 3.482, 12.974], [7.439, 0.147, 9.801], [1.851, 8.677, 5.49], [4.563, 8.715, 19.575], [4.59, 2.212, 23.312], [6.315, 10.136, 19.975], [8.172, 3.441, 19.593], [1.142, 8.601, 19.635], [2.839, 1.064, 23.736], [0.98, 3.773, 15.147], [1.828, 7.504, 12.444], [2.837, 10.129, 22.208], [6.342, 10.128, 22.207], [6.243, 7.626, 19.373], [4.59, 3.465, 21.73], [9.998, 7.319, 19.635], [6.342, 8.755, 23.677], [9.84, 8.754, 23.688], [8.101, 8.717, 21.725], [0.089, 8.947, 14.427], [2.838, 6.316, 23.737], [1.746, 1.71, 18.516], [4.59, 0.74, 21.921], [9.837, 4.874, 22.213], [8.089, 5.993, 21.917], [6.341, 1.063, 23.735], [7.813, 1.795, 18.431], [8.086, 8.403, 19.436], [4.589, 7.462, 23.309], [1.564, 2.519, 16.524], [1.082, 8.716, 21.725], [8.092, 3.467, 21.728], [9.833, 9.854, 20.136], [6.438, 4.574, 20.012], [0.697, 9.66, 17.956], [1.089, 0.744, 21.92], [2.836, 4.876, 22.215], [4.588, 5.99, 21.922], [1.146, 3.232, 19.638], [3.497, 3.103, 16.196], [6.341, 3.504, 23.683], [2.916, 8.669, 16.318], [8.092, 0.743, 21.916], [4.499, 10.023, 18.058], [2.831, 7.608, 18.906], [1.089, 3.465, 21.733], [2.836, 8.756, 23.677], [6.34, 6.315, 23.735], [8.092, 2.21, 23.31], [6.34, 4.877, 22.212], [4.962, 2.556, 15.126], [4.591, 8.715, 21.725], [0.922, 4.246, 17.946], [2.766, 9.826, 20.142], [5.948, 0.89, 18.264], [8.528, 1.887, 11.74], [2.098, 0.745, 15.807], [9.847, 4.667, 20.062], [8.091, 7.462, 23.308], [4.991, 2.519, 18.686], [9.835, 3.502, 23.686], [9.792, 0.67, 18.508], [2.734, 6.812, 16.831], [1.086, 7.464, 23.309], [2.824, 4.454, 20.059], [9.836, 6.311, 23.737], [9.84, 10.124, 22.21], [9.84, 1.059, 23.738], [1.087, 5.991, 21.921], [4.606, 4.386, 19.142], [6.311, 3.918, 15.386], [4.67, 2.45, 12.971], [9.978, 5.751, 18.291], [2.84, 3.505, 23.688], [1.089, 2.21, 23.315], [8.391, 9.717, 17.897], [8.202, 2.5, 16.011], [6.099, 7.065, 10.466], [4.299, 5.628, 17.621], [0.694, 6.861, 17.08], [2.591, 10.308, 17.493], [3.887, 3.938, 11.861], [8.442, 7.034, 17.691], [9.235, 7.848, 13.063], [8.405, 4.408, 17.81], [2.66, 6.561, 14.803], [2.216, 9.572, 14.413], [9.695, 8.478, 16.338], [2.588, 4.94, 12.67], [8.958, 4.535, 15.151], [10.083, 1.749, 16.853], [9.871, 2.178, 19.854], [6.12, 1.316, 16.224], [7.411, 5.781, 16.105]]}, "structure_after_r2SCAN": {"cell_angstrom": [10.5, 10.5, 29.0], "elements": "O Si Si O O Si Si O O Si O O Si O O O O O Si O O O O O O O O O Si O O Si O O O Si Si O O O Si O O O Si O O Si O O Si Si Si O Si O O O O Si O O Si Si Si O Si Si O O O O Hf Hf O Hf Hf O O O Hf Hf O O O O O O O O O O Hf O O O Hf Hf Hf O O O O O O Hf O Hf O O O O O O O O O Hf Hf Hf O O O Hf O O O Hf O O Hf Hf Hf O O Hf O O Hf O O Hf O Hf O Tb Tb O O Mg Mg O Tb O O Tb Tb O O O O O Tb", "tags": "1000101111101001001100001010101011101111000010000101110001101010001001101211121122121222121222211212211122211212112222212111111212112122221111221111111111111111111", "positions_angstrom": [[10.308, 10.494, 10.083], [2.773, 7.508, 6.144], [5.548, 6.995, 6.948], [3.584, 1.217, 7.889], [4.171, 0.863, 10.664], [3.217, 6.475, 8.654], [9.047, 5.741, 10.244], [1.827, 1.55, 9.948], [5.448, 9.036, 10.252], [1.957, 6.183, 13.342], [8.456, 2.482, 9.136], [2.497, 7.604, 7.743], [4.696, 0.865, 12.227], [8.548, 8.969, 5.986], [0.393, 4.509, 6.722], [2.07, 9.723, 11.222], [6.854, 7.806, 7.46], [10.115, 5.268, 9.085], [3.374, 1.594, 9.479], [0.364, 5.984, 13.76], [9.142, 8.653, 8.556], [6.147, 5.694, 6.186], [2.276, 0.732, 5.756], [8.913, 0.657, 7.523], [8.342, 4.431, 10.952], [10.33, 0.14, 5.378], [7.53, 8.604, 11.648], [8.212, 4.478, 7.43], [1.079, 0.508, 10.942], [4.796, 1.503, 5.606], [7.798, 6.424, 9.488], [2.027, 4.667, 6.676], [3.107, 7.086, 10.178], [0.529, 1.129, 12.32], [6.339, 2.803, 10.408], [0.05, 9.358, 8.976], [5.334, 3.795, 9.621], [3.901, -0.034, 13.259], [8.268, 7.404, 14.802], [9.068, 1.534, 14.176], [6.69, 4.342, 6.887], [7.545, 0.778, 5.262], [4.416, 7.71, 5.992], [2.776, 3.269, 6.266], [6.679, 9.814, 10.942], [5.593, 3.934, 8.029], [2.401, 5.958, 5.708], [9.656, 5.201, 7.538], [9.346, 6.672, 6.927], [6.234, 0.378, 12.096], [8.824, 0.057, 5.991], [9.7, 2.014, 12.812], [1.982, 8.106, 10.864], [0.82, 8.141, 9.756], [1.202, 10.078, 6.084], [2.55, 5.073, 8.164], [4.798, 6.534, 8.308], [9.715, 6.58, 11.394], [3.827, 3.147, 9.754], [6.364, 1.635, 6.019], [5.103, 5.035, 10.624], [6.475, 1.238, 7.602], [7.965, 2.933, 10.606], [3.366, 1.736, 6.373], [7.773, 1.135, 8.585], [0.888, 9.844, 7.674], [10.365, 4.47, 14.142], [8.456, 7.984, 7.252], [6.737, 3.186, 5.774], [10.155, 3.572, 12.811], [7.472, 0.126, 9.776], [1.851, 8.677, 5.49], [4.657, 8.656, 19.361], [4.693, 2.181, 23.07], [6.452, 10.063, 19.759], [8.279, 3.406, 19.384], [1.22, 8.552, 19.409], [2.942, 1.033, 23.494], [1.03, 3.749, 14.955], [1.865, 7.57, 12.397], [2.94, 10.099, 21.967], [6.445, 10.097, 21.965], [6.319, 7.554, 19.178], [4.692, 3.434, 21.489], [10.073, 7.293, 19.425], [6.445, 8.724, 23.435], [9.943, 8.723, 23.447], [8.204, 8.686, 21.484], [0.155, 9.004, 14.31], [2.94, 6.285, 23.496], [1.959, 1.73, 18.301], [4.693, 0.71, 21.68], [9.94, 4.843, 21.971], [8.192, 5.962, 21.676], [6.444, 1.032, 23.494], [7.921, 1.757, 18.237], [8.143, 8.364, 19.249], [4.692, 7.432, 23.067], [1.658, 2.488, 16.318], [1.184, 8.686, 21.484], [8.195, 3.436, 21.487], [9.928, 9.819, 19.913], [6.55, 4.539, 19.786], [0.781, 9.652, 17.751], [1.192, 0.713, 21.678], [2.939, 4.845, 21.974], [4.691, 5.959, 21.681], [1.268, 3.21, 19.403], [3.583, 3.134, 16.046], [6.444, 3.474, 23.442], [3.048, 8.632, 16.28], [8.194, 0.713, 21.675], [4.624, 9.98, 17.864], [2.928, 7.508, 18.774], [1.191, 3.434, 21.491], [2.938, 8.725, 23.435], [6.442, 6.284, 23.494], [8.194, 2.18, 23.069], [6.442, 4.846, 21.971], [5.031, 2.521, 14.996], [4.693, 8.684, 21.484], [0.995, 4.223, 17.72], [2.85, 9.795, 19.877], [6.073, 0.822, 18.054], [8.563, 1.902, 11.663], [2.253, 0.717, 15.652], [9.93, 4.647, 19.834], [8.194, 7.432, 23.067], [5.136, 2.461, 18.48], [9.938, 3.472, 23.445], [9.843, 0.634, 18.312], [2.84, 6.78, 16.728], [1.189, 7.433, 23.068], [2.933, 4.43, 19.813], [9.939, 6.28, 23.496], [9.943, 10.094, 21.969], [9.942, 1.029, 23.496], [1.19, 5.96, 21.68], [4.731, 4.325, 18.934], [6.358, 3.896, 15.209], [4.635, 2.417, 12.88], [10.043, 5.718, 18.081], [2.942, 3.474, 23.446], [1.191, 2.179, 23.073], [8.438, 9.689, 17.701], [8.278, 2.537, 15.898], [6.09, 7.054, 10.484], [4.469, 5.605, 17.424], [0.797, 6.86, 16.939], [2.699, 10.36, 17.409], [3.844, 3.912, 11.792], [8.499, 6.995, 17.517], [9.271, 7.942, 12.956], [8.476, 4.366, 17.599], [2.755, 6.632, 14.669], [2.333, 9.443, 14.356], [9.77, 8.457, 16.204], [2.59, 4.993, 12.552], [9.006, 4.576, 15.015], [10.205, 1.714, 16.685], [9.994, 2.158, 19.614], [6.223, 1.292, 16.046], [7.392, 5.803, 15.95]]}, "notes_on_the_results": {"known_limit": "Where our DFT code holds a lanthanide's 4f shell in the core, it uses pslibrary's PAW files with an added f projector. That projector was set by agreement with VASP, so a repeat in VASP isn't wholly independent. "}, "run_times": ["melt and quench of 2 cells with the learned potential PET-MAD, 64 runs (163 atoms): 2,876 to 5,284 s each on 4 vCPUs (AMD EPYC, Intel Xeon).", "r²SCAN relaxation in our DFT code, 128 runs (163 atoms): 132 to 1,214 s each on 16 vCPUs (AMD EPYC, Intel Xeon).", "HSE06 single point in our DFT code, 4 runs (163 atoms): 536 to 1,090 s each on 16 vCPUs (AMD EPYC, Intel Xeon)."]}